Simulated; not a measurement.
{"formula": "Bi2FeO6", "space_group": "P4_2/mnm", "property": "magnetic moments under pressure", "method": {"name": "r²SCAN+U (U = 2.5 eV on Fe), from cells of slightly less and more volume with the shape and atoms relaxed, at 0 K", "program": "dft", "known_error": "In our tests of r²SCAN on three strongly magnetic metals, the net moment's fall with pressure was within 12% of the measured one in two of them, but three times too small in YFe₂, and in 29 crystals whose d ln m/d ln V was 1 or more, another meta-GGA found no magnetic order in half, and typically differed by a factor of two in the rest."}, "notes": ["The values leave out spin–orbit coupling.", "The remaining notes are on the crystal's structure and ground state.", "r²SCAN+U can choose the wrong magnetic order, or give one to a crystal that really has none."], "caution": "The crystal's structure or ground state is in some doubt; see the notes after the results.", "values": {"log_moment_slope_with_log_volume": 0.14, "hydrostatic_bulk_modulus_GPa": 154}, "structure": {"cell": {"a": 4.876, "c": 9.916}, "sites": [["Bi", "4e", 0, 0, 0.3335], ["Fe", "2a", 0, 0, 0], ["O", "4f", 0.2962, 0.2962, 0], ["O", "8j", 0.3122, 0.3122, 0.3415]], "relaxed_in": "r²SCAN+U (U = 2.5 eV on Fe)", "starting_structure": "a guess, made by putting other elements into another crystal's structure, and relaxing or resizing it with learned potentials"}, "ground_state": {"method": "r²SCAN+U", "program": "dft", "energy_above_hull_meV_per_atom": 65, "magnetic_order": "ferromagnetic"}, "notes_on_the_results": {"notes": ["With 2% less and more volume (steps of 0.02 in ln V), and the shape and atoms relaxed, in the same magnetic order, the pressure changes by +3.22 and −2.93 GPa, which is a bulk modulus of 154 GPa. Each 1% of volume changes a by 0.42% and c by 0.17%.", "The integral of the spin density's size, which is 0.53 μB per atom, changes by −0.30% when squeezed and by +0.25% when stretched, so d ln m/d ln V is 0.14. The net moment changes by −0.015 and +0.010 μB per formula unit.", "The remaining notes are on the crystal's structure and ground state.", "The crystal comes out as a metal with its U, which suits insulators: a U favours moments, and an order of charges or orbitals that would open a gap can be missed."]}, "run_times": {"this_property": ["r²SCAN+U relaxation in a fixed cell, 5 runs (18 atoms, 384 k-points, spin-polarised): from 22 s (1 step) to 39 s (4 steps) on 16 vCPUs (AMD EPYC), summing to 2.6 min."]}}